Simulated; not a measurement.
{"formula": "Ti3Te4", "space_group": "C2/m", "property": "core-level shift in X-ray photoemission", "of": {"line": "Te 3d", "reference": "NiTe₂, in space group 164"}, "method": {"name": "r²SCAN without spin–orbit coupling, with a core electron lifted to the Fermi level on one atom in a supercell of 42 atoms, and the valence electrons relaxed (ΔSCF). Our own script subtracts the reference crystal's result", "program": "VASP 6.6.1", "known_error": "Our only tests on magnets were ten lines of Fe, Co, Ni, NiO, Co₃Sn₂S₂, CuBi₂O₄ and VN (to which r²SCAN gives moments), of which divalent Cu's lay 1.5 eV below the measured one, and the others from 0.7 below to 0.4 above, while in ionic oxides without moments most lines were about 1 eV too high."}, "notes": ["The spins were started in the crystal's ferrimagnetic order. The reference, NiTe₂, is calculated with no moments allowed, so any shift includes what the moments themselves do.", "The sites of Te are numbered as the structure lists them, and a value without a site is the mean over its atoms.", "A positive shift is a higher binding energy than the reference's. The initial-state part is from the level's depth in the ground state, and the screening part is positive where the hole is screened less well than in the reference. Satellites, vibrations and surfaces are left out.", "The level's depth is from the crystal's own cell, and the screening part from two runs of the supercell with the same settings, with the hole and without. There the hole's atom is a species of its own, and the others may have softer PAW files.", "The reference was calculated at its measured structure.", "The remaining notes are on the crystal's structure and ground state.", "r²SCAN+rVV10 can give a metal moments that are too large, or that the real one lacks, and can choose the wrong order."], "values": {"binding_energy_from_the_fermi_level_eV": 572.57, "binding_energy_shift_eV": -0.05, "initial_state_part_eV": -0.6, "screening_part_eV": 0.56, "binding_energy_from_the_fermi_level_by_site_eV": {"Te1": 572.46, "Te2": 572.69}, "binding_energy_shift_by_site_eV": {"Te1": -0.16, "Te2": 0.07}, "initial_state_part_by_site_eV": {"Te1": -0.72, "Te2": -0.49}, "screening_part_by_site_eV": {"Te1": 0.56, "Te2": 0.55}, "counted_from": "the Fermi level", "reference_counted_from": "the Fermi level"}, "structure": {"cell": {"a": 14.508, "b": 3.856, "c": 6.979, "beta": 117.91}, "sites": [["Ti", "2a", 0, 0, 0], ["Ti", "4i", 0.2506, 0, 0.2981], ["Te", "4i", 0.1092, 0, 0.4517], ["Te", "4i", 0.3634, 0, 0.0308]], "relaxed_in": "r²SCAN+rVV10", "starting_structure": "a calculated one from the Materials Project"}, "ground_state": {"method": "r²SCAN+rVV10", "program": "our DFT code", "energy_above_hull_meV_per_atom": 0, "magnetic_order": "ferrimagnetic"}, "notes_on_the_results": {"notes": ["The remaining notes are on the crystal's structure and ground state.", "Spin–orbit coupling takes the ground state's density of states at the Fermi level from 0.54 to 0.69 per eV per atom."]}, "run_times": {"this_property": ["VASP, r²SCAN ground state with its core levels, 2 runs: 87 s (3 atoms, 3,757 k-points) and 9.7 min (7 atoms, 512 k-points, spin-polarised) on 16 vCPUs (AMD EPYC).", "VASP, r²SCAN ΔSCF core-level binding energy from a ground state and a core-hole run, 3 runs: from 10 min (54 atoms, 25 k-points) to 65 min (42 atoms, 32 k-points, spin-polarised) on 16 vCPUs, summing to 2.1 h.", "Together these used 37 vCPU-hours.", "Its runs, timed or not, include those on its reference."]}}